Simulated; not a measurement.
{"film": "amorphous Ga–Zn oxide (Ga:Zn = 2:1)", "defect": "a proton", "series": "Protons in whole cells of amorphous In–Ga–Zn oxides, from film to film", "method": "Plane-wave PAW DFT in our DFT code, at the one k-point (¼, ¼, ¼) and at the film's own fixed lattice. r²SCAN found the structures, with the middle of a smooth cutoff at 330 eV in the searches and then at 540 eV. HSE06, DD-PBE0 and HISS are single points at those structures, at 510 eV. DD-PBE0 has 1/ε∞ = 0.313 of exact exchange, by the film's calculated ε∞, and HISS is a double range-separated hybrid. An even number of electrons was relaxed without spin, and then tested for a lower magnetic state in r²SCAN, but not in the hybrids. \"HSE06, relaxed\" has each structure converged again in HSE06. The search alone was at the k-point (½, ½, ½). A site is named by the metals about its O in the perfect film. The proton was relaxed from three starts on every O, and from more on the lower ones, with no anneal of the film. The hydride was relaxed in holes throughout the cell, and again about the lowest. A minimum or a hop wasn't kept if its atoms that move over 0.5 Å are 20 or more, and form a chain across the cell, and so join their own images. A glass can relax for good when it's disturbed. So at low or limiting minima the defect was undone and the film relaxed, and any gain of over 0.05 eV was added back there, and at each minimum that is nearer to that film than to the first. That test can miss a gain, so a low site may still owe some of its depth to one. It can also find a gain that a form hadn't taken, which puts that form too high. At −1, H was also searched throughout the cell as a hydroxyl beside two electrons that metals trap, mostly by drawing two metals together as the O between them made way. That search was at (¼, ¼, ¼), and passed over any form whose undoing left the glass itself lower. Each such form has its own correction for images. It had no hops, so how fast it arises is unknown. The table's energies are r²SCAN single points at 540 eV on the search's structures. An O's lowest minimum may also be one that the search for hops came upon, and the low sites were searched hardest. The cell's lowest were relaxed again at 540 eV. A linear fit of ours, of the hybrids' energies to interatomic distances, then picked any further minima of charge +1 that a hybrid might put under the lowest, and up to three of those were converged too. One was passed over if it lay in another relaxed film, or if its own or a neighbour's undoing showed a gain in r²SCAN, or by that fit one of over half its depth in a hybrid. No value is the fit's. A formation energy has the Fermi level at the same method's conduction edge, with the atoms at rest, counts O from ½O₂ and H from ½H₂, and has Kumagai and Oba's correction for a charge's images, as the mean over the cell's converged structures at that charge. The level is the Fermi level at which the lowest forms that were found at the two charges tie, wherever they lie in the cell. It's counted from that edge, so one in the gap is negative. Lengths, charges and harmonic wavenumbers are r²SCAN's. In, Ga and Zn count as bonded to O within 2.65, 2.35 and 2.5 Å, and to H within 2.45, 2.2 and 2.25. A bond to O is broken or made if it passes that by 0.15 Å on both sides.", "film's_making": "The film is modelled by 8 cubic, periodic and stoichiometric cells of 168 atoms, with no surface and no hydrogen of their own. A learned potential cooled each from a melt, at 10 K/ps from 1,900 to 700 K, at no pressure. r²SCAN relaxed the cells to zero pressure, though a cube keeps a shear stress of about 1 GPa, and aged them: it put a vacancy (neutral, and +2) or a proton at each O, or a hydride beside each metal atom, relaxed, undid that and relaxed again, and kept any form that was over 0.04 eV lower with no O–O or metal–metal bond. A wider search can still find lower ones. A sputtered or ALD film isn't made so, and its structure may differ.", "known_errors": "In six cells of different compositions, r²SCAN's search for the proton went on with more starts at every O and about 70% more hops, which lowered the lowest site in one, by 0.06 eV. An anneal by a learned potential, of 32 ps at up to 900 K, then led to a deeper site in two, by 0.12 and 0.18 eV (9 and 15% of the long-range barrier), or in all six, by up to 0.5, if changes that span the cell count. None of those cells was of lowered density. Some of a site's depth in a hybrid may be a gain of the film's that r²SCAN lacks. The remaining tests were of defects at single sites in such films. Forms in five compositions were relaxed again in cells eight times as large, in r²SCAN at the lower cutoff and with no new search. Some bare vacancies then gave their electrons to the band, and fell by 0.4 to 1.5 eV (30% of r²SCAN's gap or more), so the small cell can hold forms that a film wouldn't. They were all three neutral ones whose filled level lay within 0.3 eV of the conduction edge, three of 13 from there to 0.7, and seven of nine at +1 within 0.6, but none of 13 deeper forms. With electrons kept at the defect, 39 levels moved by 0.05 eV (root mean square; 4% of that gap), and 81 formation energies by 0.06, but 20 others, in which more than five atoms move over 0.5 Å, by 0.18 (15%). At the same structures, 16 r²SCAN levels differed in VASP by 0.04 eV, and 40 formation energies by 0.07 (root mean squares; 3 and 5% of the gap). From each method's conduction edge, 29 levels lay on average 0.57 eV higher in r²SCAN than in the RPA with G₀W₀'s edge, and 0.40 higher in HSE06 (19 and 14% of G₀W₀'s gap). DD-PBE0's and HISS's differed from the RPA's by 2 and 5% of it (root mean squares), though their gaps are 17% wider. Those tests were made before the hydroxyl was searched at −1. With about twice the starts its energy stayed within 0.05 eV at 17 of 24 sites, fell at six, by up to 0.3 eV (about 25% of r²SCAN's gap), and rose at one, by 0.4. A site then also starts from the whole cell's other minima, which lowered about one in eight, by a median of 0.3 eV and up to 1.2. Others may be missed by as much. In cells eight times as large, 20 forms with two electrons trapped beside one H were relaxed again too. Five of the nine whose filled level lay over r²SCAN's conduction edge or within 0.3 eV of it gave them to the band, but none of 11 deeper ones. With their electrons kept, their levels moved by 0.05 eV (root mean square; 3% of r²SCAN's gap). With the hydroxyl, 13 r²SCAN levels differed in VASP by 0.02 eV (2% of the gap), and 11 lay on average 0.57 eV over the RPA's, HSE06's 0.36 over, DD-PBE0's 0.04 under and HISS's 0.06 over (19, 12, 1 and 2% of G₀W₀'s gap). The correction for images puts its whole charge at the H, which by a model of two point charges lowers its level by about 0.02 eV.", "lab_check": "We found no measured thermodynamic level or formation energy of this defect in an amorphous film, so those and their trends with composition are unchecked. r²SCAN and HSE06 make H a shallow donor in crystalline ZnO, In₂O₃ and β-Ga₂O₃, as H or muonium is observed to be, while DD-PBE0 and HISS put its (+1/−1) level 0.3 eV under β-Ga₂O₃'s conduction edge. In dense amorphous InGaZnO₄ each method makes the lowest H⁺ stabler than the lowest H⁻ up to the conduction edge, in all eight cells, and in HSE06 no neutral atom was stable at any of 58 sites, as measured carriers and muons imply. A hydroxyl beside two trapped electrons, which was searched after that check, is stabler than the cell's lowest H⁺ at the edge in one of them in DD-PBE0 and HISS, and in none in r²SCAN or HSE06. With no bar set, H⁻'s filled level there (at the 50 or so sites where it stood out from the valence band) was on average 27% shallower in HSE06 than a measured state that grows with H but may be OH's, and 3 to 6% deeper in HISS and DD-PBE0. Five of hydrogen's harmonic wavenumbers in crystalline ZnO and In₂O₃ were 5.3% from measured ones in r²SCAN (root mean square, with the stretches' anharmonicity taken out), which just misses our bar of 5%. HSE06's gap of amorphous InGaZnO₄ is 21% under measured ones, and DD-PBE0's and HISS's are 8 to 9% over.", "cell": {"name": "cell 8", "atoms": "Ga48 Zn24 O96", "side_Å": 12.94, "film's_density_g/cm³": 5.08, "defects_per_cm³": "5e+20"}, "table_in_r²SCAN": {"columns": "the O and its metals; and at its lowest minimum, H's distances to that O and to the next in Å, the furthest move of an atom of the film in Å, and the energy. Energies are in eV, over the table's lowest.", "rows": ["72 Ga2Zn 1.006 1.70 0.8 0.44", "73 Ga3 1.028 1.60 0.8 0.81", "74 Ga2Zn 0.970 2.24 0.7 0.99", "75 GaZn3 0.973 2.15 0.8 0.37", "76 Ga2Zn 0.972 2.43 1.0 0.80", "77 Ga2Zn 0.970 2.44 0.8 0.82", "78 Ga2Zn 0.987 1.66 0.8 0.32", "79 Ga2Zn 0.981 2.21 0.3 1.14", "80 Ga2Zn 1.015 1.62 0.5 0.81", "81 GaZn2 0.976 2.08 0.8 0.22", "82 Ga2Zn 0.986 1.92 1.7 0.83", "83 Ga3 0.975 2.27 0.4 1.09", "84 Ga2Zn 1.003 1.54 0.9 0.81", "85 Ga3 0.992 1.70 1.3 0.48", "86 Ga2Zn 0.967 2.56 0.8 0.24", "87 Ga3 0.967 2.37 1.2 0.66", "88 Ga2Zn 0.992 2.00 0.5 1.47", "89 Ga2Zn 0.989 2.05 0.5 1.24", "90 Ga2Zn 0.971 2.79 0.8 0.83", "91 Ga2Zn 1.017 1.59 1.2 0.30", "92 Ga3 0.978 2.31 0.5 1.30", "93 GaZn2 0.969 1.91 1.5 0.17", "94 Ga3 0.981 1.81 0.5 1.05", "95 Ga2Zn 0.966 2.43 0.8 0.60", "96 Ga3 0.992 1.68 1.2 0.95", "97 Ga2Zn 1.022 1.61 0.9 0.49", "98 Ga3 0.992 1.82 1.0 0.82", "99 Ga2Zn 0.982 1.81 1.6 0.98", "100 Ga2Zn 1.041 1.59 0.7 1.16", "101 Ga3 0.986 1.62 0.9 0.33", "102 Ga2Zn2 0.974 2.30 0.6 1.24", "103 Ga3 0.977 2.05 0.6 0.87", "104 Ga3 0.973 2.55 0.5 1.71", "105 Ga2Zn 1.013 1.58 0.2 1.07", "106 Ga2Zn 0.975 1.93 0.7 1.31", "107 Ga2Zn 0.979 1.96 0.9 0.49", "108 Ga3 1.003 1.79 0.8 1.13", "109 Ga3 0.974 2.39 0.2 1.40", "110 Ga3 0.980 2.14 1.1 1.12", "111 Ga2Zn 0.995 1.76 0.6 0.81", "112 GaZn2 0.997 1.68 0.3 0.26", "113 Ga2Zn3 0.971 2.30 1.1 0.76", "114 Ga2Zn 0.987 2.10 0.3 1.30", "115 Ga2Zn 0.979 1.79 1.4 0.39", "117 GaZn3 0.975 2.23 1.0 0.85", "118 Ga2Zn 1.013 1.48 0.8 0.92", "119 Ga3 1.010 1.59 1.4 0.43", "120 Ga2Zn 0.979 1.82 0.9 1.07", "121 Ga2Zn 0.991 1.69 0.7 0.38", "122 Ga2Zn 0.979 1.89 0.9 0.74", "123 Ga3 0.975 1.81 0.6 0.42", "124 Ga2Zn 0.987 1.74 1.0 0.00", "125 GaZn2 0.971 2.29 0.8 0.68", "126 GaZn2 1.005 1.68 0.4 0.76", "127 GaZn2 0.985 1.85 0.3 0.62", "128 Ga2Zn 0.997 1.83 0.5 0.76", "129 Ga2Zn 1.013 1.62 0.3 0.78", "130 Ga3 0.994 1.81 0.4 0.66", "131 Ga2Zn 0.977 2.25 0.5 0.87", "132 Ga2Zn 1.008 1.68 0.6 0.79", "133 Ga2Zn 0.976 2.22 0.9 0.89", "134 Ga2 0.982 1.87 0.5 0.18", "135 Ga2Zn2 1.012 1.55 1.0 1.32", "136 Ga2Zn2 1.080 1.34 1.0 0.49", "137 Ga2Zn 1.000 1.79 0.3 1.12", "138 Ga2Zn2 0.977 1.89 1.1 0.89", "139 Ga3 0.973 2.08 0.8 0.88", "140 Ga2Zn 1.045 1.58 0.6 0.76", "141 Ga2Zn 0.978 2.05 0.3 0.82", "142 Ga3 0.985 1.90 0.8 1.35", "143 Ga2Zn 1.011 1.72 1.1 0.40", "144 Ga2Zn 0.989 2.01 0.3 1.33", "145 Ga2Zn 0.976 2.29 0.3 0.88", "146 Ga2Zn 0.971 2.60 0.2 1.17", "147 Ga2Zn 0.988 1.80 1.1 0.68", "148 Ga2Zn 0.982 1.93 0.7 0.57", "149 GaZn2 0.975 1.93 1.3 0.31", "150 Ga2Zn 0.970 2.22 0.6 0.84", "151 Ga3 1.001 1.74 0.6 1.01", "152 GaZn2 0.971 2.73 0.8 0.61", "153 GaZn2 1.007 1.78 0.8 0.91", "154 Ga2Zn 0.989 1.81 1.5 0.72", "155 GaZn2 0.988 1.93 0.6 0.67", "156 Ga2Zn2 1.030 1.45 0.8 1.04", "157 Ga2Zn 1.024 1.51 0.9 0.49", "158 Ga2Zn 1.000 1.72 0.8 0.49", "159 Ga2Zn 1.021 1.63 0.8 1.08", "160 Ga2Zn 0.972 2.48 0.4 1.03", "161 Ga3 0.967 2.50 1.3 0.73", "162 Ga2Zn 1.080 1.44 0.7 0.73", "163 Ga2Zn 1.011 1.58 0.9 1.22", "164 Ga3 0.976 2.41 0.9 1.03", "165 Ga2Zn 1.016 1.58 0.4 0.76", "166 Ga3 1.052 1.49 0.8 0.72", "167 GaZn2 0.994 1.67 1.5 0.19"], "mean_eV": 0.79, "standard_deviation_eV": 0.34, "mean_by_metals_eV": {"GaZn2": "0.49 at 11 sites", "Ga2Zn": "0.81 at 52 sites", "Ga3": "0.91 at 23 sites", "Ga2Zn2": "1.00 at 5 sites"}}, "O_on_which_no_minimum_was_kept": {"Ga2Zn": 1}, "cell's_gap_eV": {"r²SCAN": 2.05, "HSE06": 3.3, "DD-PBE0": 4.65, "HISS": 4.25, "HSE06, relaxed": 3.33}, "lowest_at_charge_+1": [{"site": "O 124 (Ga2Zn)", "its_metals_in_the_perfect_film_(and_how_many_O_each_has)": "Zn at 1.85 Å (4 O), Ga at 1.86 Å (4 O), Ga at 1.88 Å (4 O)", "hydrogen_is": "a hydroxyl", "hydrogen": [{"nearest_O_Å": 0.987, "next_O_Å": 1.74, "between_those_O_Å": 2.69, "nearest_O's_metals": "Ga at 1.84 Å (4 O), Zn at 1.89 Å (4 O)", "Bader_charge_e": 0.64}], "H's_wavenumbers_cm⁻¹": [3265, 1163, 728], "film's_change": {"furthest_move": "Ga by 1.01 Å", "move_over_0.5_Å": "1 Ga and 1 Zn", "bonds_broken": "1 Ga–O and 1 Zn–O", "bonds_made": "1 Ga–O and 1 Zn–O"}, "atoms_within_3.5_Å_xyz": "H 0.00 0.00 0.00; O -0.15 -0.41 0.89; O 0.70 0.94 -1.29; Zn 1.46 -1.15 1.54; Ga -1.83 -0.76 1.54; O 2.26 -1.35 -0.37; Ga 2.43 0.15 -1.38; Ga 1.36 2.48 -0.12; O -0.51 2.74 0.61; Ga -0.55 1.06 -2.64; O -1.18 -0.69 -2.84; O -2.65 -1.77 0.26; O -2.10 1.66 -1.76; O -2.29 0.90 2.08; Zn -2.55 -1.41 -1.61; Ga -1.03 2.22 2.29", "formation_energy_eV": {"r²SCAN": -0.48, "HSE06": -0.21, "DD-PBE0": 0.32, "HISS": 0.09, "HSE06, relaxed": -0.19}}, {"site": "O 124 (Ga2Zn)", "its_metals_in_the_perfect_film_(and_how_many_O_each_has)": "Zn at 1.85 Å (4 O), Ga at 1.86 Å (4 O), Ga at 1.88 Å (4 O)", "hydrogen_is": "a hydroxyl", "hydrogen": [{"nearest_O_Å": 0.988, "next_O_Å": 1.72, "between_those_O_Å": 2.68, "nearest_O's_metals": "Ga at 1.84 Å (4 O), Zn at 1.89 Å (4 O)", "Bader_charge_e": 0.64}], "H's_wavenumbers_cm⁻¹": [3243, 1170, 743], "film's_change": {"furthest_move": "Ga by 1.04 Å", "move_over_0.5_Å": "1 Ga and 1 Zn", "bonds_broken": "1 Ga–O and 1 Zn–O", "bonds_made": "1 Ga–O and 1 Zn–O"}, "atoms_within_3.5_Å_xyz": "H 0.00 0.00 0.00; O -0.14 -0.39 0.90; O 0.68 0.92 -1.29; Zn 1.44 -1.19 1.53; Ga -1.83 -0.75 1.52; O 2.23 -1.38 -0.38; Ga 2.41 0.12 -1.39; Ga 1.35 2.46 -0.12; O -0.53 2.74 0.61; Ga -0.56 1.04 -2.65; O -2.62 -1.77 0.22; O -1.19 -0.70 -2.87; O -2.12 1.65 -1.76; O -2.31 0.90 2.06; Zn -2.55 -1.41 -1.65; Ga -1.06 2.22 2.28; O 3.07 1.57 -0.50", "formation_energy_eV": {"r²SCAN": -0.47, "HSE06": -0.2, "DD-PBE0": 0.33, "HISS": 0.13, "HSE06, relaxed": -0.19}, "notes": ["Converging it again in HSE06 moved an atom by 0.3 Å, to the same structure as another site, so the two count once in relaxed HSE06."]}], "lowest_H⁻_at_charge_−1,_from_157_starts": [{"hydrogen_is": "H on metal", "hydrogen": [{"nearest_O_Å": 2.633, "its_metals": "Zn at 1.67 Å (3 O), Zn at 1.72 Å (3 O)", "Bader_charge_e": -0.45}], "H's_wavenumbers_cm⁻¹": [1570, 965, 528], "film's_change": {"furthest_move": "Zn by 1.00 Å", "move_over_0.5_Å": "4 Zn", "bonds_broken": "2 Zn–O", "bonds_made": "2 Zn–O"}, "atoms_within_3.5_Å_xyz": "H 0.00 0.00 0.00; Zn 1.65 -0.05 -0.27; Zn -0.84 -0.78 1.28; O -2.54 0.09 0.67; O 2.15 0.49 1.58; O -0.58 -2.71 0.96; O 1.95 1.19 -1.88; Ga -2.50 1.45 -0.63; O -1.20 2.46 -1.46; O 2.55 -1.69 -0.79; O -0.27 -0.56 3.13; Zn 0.79 2.72 -1.48; O 0.11 -2.39 -2.13; Ga 1.02 0.73 2.98", "formation_energy_eV": {"r²SCAN": 0.14, "HSE06": -0.03, "DD-PBE0": -0.54, "HISS": -0.26, "HSE06, relaxed": -0.05}}, {"hydrogen_is": "H on metal", "hydrogen": [{"nearest_O_Å": 2.405, "its_metals": "Zn at 1.63 Å (3 O), Zn at 1.66 Å (3 O)", "Bader_charge_e": -0.43}], "H's_wavenumbers_cm⁻¹": [1735, 1000, 491], "film's_change": {"furthest_move": "O by 1.17 Å", "move_over_0.5_Å": "2 O, 3 Zn and 1 Ga", "bonds_broken": "1 Ga–O and 3 Zn–O", "bonds_made": "1 Ga–O and 2 Zn–O"}, "atoms_within_3.5_Å_xyz": "H 0.00 0.00 0.00; Zn 0.18 0.17 -1.61; Zn 1.12 0.01 1.23; O -1.90 -1.32 0.64; O 0.72 1.85 1.70; Zn -2.55 0.44 1.04; O 1.83 -0.58 -2.10; Ga -2.04 -1.79 -1.15; O -1.32 -0.80 -2.54; O -0.19 1.95 -2.29; O 2.81 -0.93 0.75; Zn -0.92 -2.12 2.10; O 1.00 -1.37 2.64; Ga 0.77 3.13 0.40; O -2.87 1.39 -0.73; O 2.08 2.57 -0.87; Ga 2.89 -1.63 -1.05", "formation_energy_eV": {"r²SCAN": 0.24, "HSE06": 0.04, "HSE06, relaxed": 0.03}, "notes": ["Here or in a minimum beside it the film itself has relaxed for good, for which 0.25 eV, from the search, was added to every method's energy."]}], "level_(+1/−1)_with_H⁻_alone_at_−1,_from_the_conduction_edge_eV": {"r²SCAN": 0.31, "HSE06": 0.09, "DD-PBE0": -0.43, "HISS": -0.24, "HSE06, relaxed": 0.07}, "methods_agree_on_its_sign": false, "lowest_hydroxyls_beside_two_trapped_electrons_at_charge_−1,_from_339_starts": [{"hydrogen_is": "a hydroxyl", "hydrogen": [{"nearest_O_Å": 0.978, "next_O_Å": 1.82, "between_those_O_Å": 2.72, "nearest_O's_metals": "Ga at 1.91 Å (4 O), Ga at 1.96 Å (3 O)", "Bader_charge_e": 0.62}], "trapped_electrons": {"of_the_highest_filled_level": "Ga with 3 O has 21% (and gains 0.67 e), Ga with 3 O has 17% (and gains 0.54 e)", "closest_of_those_metals": "Ga–Ga at 2.40 Å, against 4.20 in the perfect film"}, "H's_wavenumbers_cm⁻¹": [3448, 1052, 628], "film's_change": {"furthest_move": "O by 1.45 Å", "move_over_0.5_Å": "4 O, 3 Ga and 1 Zn", "bonds_broken": "4 Ga–O and 2 Zn–O", "bonds_made": "3 Ga–O and 3 Zn–O"}, "atoms_within_3.5_Å_xyz": "H 0.00 0.00 0.00; O -0.33 0.79 0.48; O 0.59 -0.84 -1.50; Ga -0.35 2.24 -0.76; O -1.66 -1.98 0.13; Ga -0.97 0.68 2.32; Ga -0.23 -2.43 -0.96; Ga 2.40 -0.40 -1.31; O 2.83 0.29 0.34; Ga -2.74 -0.90 -0.89; Zn -0.50 0.04 -3.03; O -2.92 0.93 -0.69; O -1.10 1.80 -2.39; O 1.47 2.71 -0.92; O 1.06 -3.13 0.19; Zn 2.57 2.21 0.70; O -1.63 -0.95 2.93; O -2.01 -1.21 -2.58", "formation_energy_eV": {"r²SCAN": 0.02, "HSE06": -0.15, "DD-PBE0": -0.57, "HISS": -0.2, "HSE06, relaxed": -0.17}, "notes": ["The film doesn't go back once this form is undone, but in r²SCAN stays 0.53 eV over where it began, which could hide a gain of its own."]}, {"hydrogen_is": "a hydroxyl", "hydrogen": [{"nearest_O_Å": 0.983, "next_O_Å": 1.93, "between_those_O_Å": 2.91, "nearest_O's_metals": "Ga at 1.90 Å (4 O), Ga at 1.91 Å (4 O)", "Bader_charge_e": 0.62}], "trapped_electrons": {"of_the_highest_filled_level": "Ga with 3 O has 24% (and gains 0.81 e), Zn with 3 O has 20% (and gains 0.35 e)", "closest_of_those_metals": "Ga–Zn at 2.34 Å, against 2.90 in the perfect film"}, "H's_wavenumbers_cm⁻¹": [3392, 1144, 796], "film's_change": {"furthest_move": "O by 1.99 Å", "move_over_0.5_Å": "3 O and 2 Zn", "bonds_broken": "2 Ga–O and 1 Zn–O", "bonds_made": "1 Ga–O and 1 Zn–O"}, "atoms_within_3.5_Å_xyz": "H 0.00 0.00 0.00; O 0.12 0.91 0.36; O -0.21 -1.76 -0.76; Ga -0.92 1.00 1.96; Ga -0.52 2.14 -0.95; Zn -0.43 -0.60 -2.33; O -1.61 0.83 -1.68; Ga 1.10 -2.36 0.50; O -1.30 -0.64 2.58; O 1.34 -0.01 -2.67; O 2.70 -1.39 -0.03; Zn -0.10 -2.20 2.51", "formation_energy_eV": {"r²SCAN": 0.19, "HSE06": -0.05, "DD-PBE0": -0.6, "HISS": -0.45, "HSE06, relaxed": -0.07}, "notes": ["The film doesn't go back once this form is undone, but in r²SCAN stays 0.70 eV over where it began, which could hide a gain of its own."]}, {"hydrogen_is": "a hydroxyl", "hydrogen": [{"nearest_O_Å": 0.98, "next_O_Å": 1.84, "between_those_O_Å": 2.8, "nearest_O's_metals": "Ga at 1.89 Å (3 O), Zn at 2.07 Å (4 O)", "Bader_charge_e": 0.61}], "trapped_electrons": {"of_the_highest_filled_level": "Ga with 3 O has 21% (and gains 0.77 e), Ga with 3 O has 15% (and gains 0.48 e)", "closest_of_those_metals": "Ga–Ga at 2.42 Å, against 3.38 in the perfect film"}, "H's_wavenumbers_cm⁻¹": [3424, 968, 825], "film's_change": {"furthest_move": "O by 1.19 Å", "move_over_0.5_Å": "4 O, 1 Ga and 1 Zn", "bonds_broken": "2 Ga–O", "bonds_made": "1 Ga–O and 2 Zn–O"}, "atoms_within_3.5_Å_xyz": "H 0.00 0.00 0.00; O 0.67 0.36 -0.61; O -1.36 -0.18 1.23; Zn -0.41 1.54 -1.93; Ga 1.55 -0.68 -1.91; O -2.03 0.55 -1.58; O -0.86 -2.45 -0.51; Zn -1.01 -2.08 1.39; Ga -0.81 0.93 2.60; Zn -1.65 -1.41 -1.96; Ga -2.91 0.52 0.11; O 0.04 -1.15 -2.96; O -0.05 2.53 2.07", "formation_energy_eV": {"r²SCAN": 0.28, "HSE06": 0.02, "DD-PBE0": -0.5, "HISS": -0.17, "HSE06, relaxed": 0.0}}], "that_level_with_the_lower_of_H⁻_and_a_hydroxyl_beside_two_trapped_electrons_eV": {"r²SCAN": 0.25, "HSE06": 0.03, "DD-PBE0": -0.46, "HISS": -0.27, "HSE06, relaxed": 0.01}, "methods_agree_on_that_one's_sign": false, "notes": ["The defect was undone at 59 minima of charge +1, and gains of up to 0.25 eV were added back at 8 of all 396."], "run_times": ["rough r²SCAN relaxations of a search, in our DFT code, 166 runs (168 to 169 atoms): 102 to 2,772 s each on 4 vCPUs (AMD EPYC, Intel Xeon).", "r²SCAN single points at the search's sites, with the search for lower states, in our DFT code, 4 runs (169 atoms): 82 to 112 s each on one H100.", "r²SCAN relaxation and single point, in our DFT code, 13 runs (168 to 169 atoms): 150 to 631 s each on 8 vCPUs (AMD EPYC, Intel Xeon).", "single points in HSE06, DD-PBE0, HISS, with the search for lower states, in our DFT code, 22 runs (168 to 169 atoms): 39 to 64 s each on one H100.", "HSE06 relaxation and single point, in our DFT code, 7 runs (168 to 169 atoms): 20 to 37 s each on one H100.", "single points in r²SCAN, HSE06, DD-PBE0, HISS, with the search for lower states, in our DFT code (168 atoms): 124 s on one H100.", "single points in HSE06, with the search for lower states, in our DFT code (168 atoms): 38 s on one H100.", "the whole cell's rough r²SCAN force constants, by finite differences, in our DFT code, 19 runs (169 atoms): 120 to 169 s each on one H100.", "r²SCAN saddle search and single point, in our DFT code, 15 runs (169 atoms): 193 to 1,033 s each on 8 vCPUs (AMD EPYC, Intel Xeon).", "HSE06 saddle search and single point, in our DFT code, 15 runs (169 atoms): 26 to 62 s each on one H100.", "the molecule H₂ in each method, in our DFT code (2 atoms): 56 s on one H200.", "r²SCAN force constants by finite differences, in our DFT code, 9 runs (169 atoms): 232 to 1,432 s each on 8 vCPUs (AMD EPYC, Intel Xeon).", "single points in HSE06, DD-PBE0, HISS, with the search for lower states, in our DFT code, 3 runs (169 atoms): 638 to 1,288 s each on 16 vCPUs (AMD EPYC, Intel Xeon).", "HSE06 relaxation and single point, in our DFT code, 3 runs (169 atoms): 457 to 1,781 s each on 16 vCPUs (AMD EPYC, Intel Xeon)."]}